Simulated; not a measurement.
{"formula": "CoFeF5", "space_group": "Immm", "property": "infrared spectrum", "method": {"name": "r²SCAN+U (U = 2.3 eV on Co and 2.5 eV on Fe), from the harmonic vibrations at Γ and the Born charges, with those charges from Berry phases, and with the electronic permittivity in HSE06", "program": "dft", "known_error": "In our tests of r²SCAN on 200 measured infrared and Raman lines of 41 crystals, half of the frequencies were within 1.6% and nine in ten within 7%, soft ones worst, but no intensity was compared with a measurement; none of those tests was on a magnet."}, "notes": ["In our tests HSE06's electronic permittivity was 5% below the measured one in MnO, and 7 to 25% below PBEsol+U's in four oxides.", "By symmetry, the optical modes are 2Ag + B1g + B2g + 2B3g, seen in Raman spectra alone; and 4B1u + 4B2u + 4B3u, seen in infrared spectra alone.", "Only a few kinds of bond are examined in naming a mode's motion, so it may also stretch others.", "The magnetic order has less symmetry than the atoms, and the modes are averaged over its domains, so any splitting that it causes is left out.", "The lines are at their harmonic, transverse frequencies. Stability away from Γ wasn't calculated. Intensities are areas, averaged over directions and for a mole of the formula as it's written. A relative one has the largest as 100, and is null where symmetry forbids the line. Brackets give the direction of the field that is absorbed. Only the main shares of the kinetic energy are given.", "The remaining notes are on the crystal's structure and ground state.", "In our tests on five chlorides and bromides, the gap in r²SCAN with a U was up to 1.5 eV too narrow. We have tested no fluoride, whose gap may be several eV too narrow.", "r²SCAN+U can choose the wrong magnetic order, or give one to a crystal that really has none."], "caution": "Some of these results are doubtful; see the notes after them.", "structure": {"cell": {"a": 3.742, "b": 6.35, "c": 7.683}, "sites": [["Co", "2a", 0, 0, 0], ["Fe", "2c", 0.5, 0.5, 0], ["F", "2d", 0.5, 0, 0.5], ["F", "4h", 0, 0.3074, 0.5], ["F", "4i", 0, 0, 0.2495]], "relaxed_in": "r²SCAN+U (U = 2.3 eV on Co and 2.5 eV on Fe)", "starting_structure": "a calculated one from the Alexandria database"}, "values": {"infrared_active_lines": 12, "strongest_line_cm-1": 558, "its_intensity_km_per_mol": 732, "total_intensity_km_per_mol": 2474, "highest_polar_longitudinal_frequency_cm-1": 751, "lines": [{"frequency_cm-1": 12, "symmetry": "B3g", "relative_intensity": null, "raman_active": true, "kinetic_energy": "F 100%"}, {"frequency_cm-1": 86, "symmetry": "B2u (∥ b)", "relative_intensity": 21, "raman_active": false, "kinetic_energy": "F 66%, Co 34%"}, {"frequency_cm-1": 115, "symmetry": "B3u (∥ a)", "relative_intensity": 10, "raman_active": false, "kinetic_energy": "Co 69%, Fe 19%", "motion": "stretches Co–F"}, {"frequency_cm-1": 126, "symmetry": "B2u (∥ b)", "relative_intensity": 11, "raman_active": false, "kinetic_energy": "F 84%"}, {"frequency_cm-1": 157, "symmetry": "B1u (∥ c)", "relative_intensity": 2, "raman_active": false, "kinetic_energy": "F 97%"}, {"frequency_cm-1": 169, "symmetry": "B2g", "relative_intensity": null, "raman_active": true, "kinetic_energy": "F 100%"}, {"frequency_cm-1": 176, "symmetry": "B1g", "relative_intensity": null, "raman_active": true, "kinetic_energy": "F 100%", "motion": "stretches Co–F"}, {"frequency_cm-1": 195, "symmetry": "B3u (∥ a)", "relative_intensity": 11, "raman_active": false, "kinetic_energy": "F 79%, Fe 20%"}, {"frequency_cm-1": 228, "symmetry": "B3u (∥ a)", "relative_intensity": 31, "raman_active": false, "kinetic_energy": "F 82%, Fe 16%", "motion": "stretches Co–F"}, {"frequency_cm-1": 230, "symmetry": "B1u (∥ c)", "relative_intensity": 24, "raman_active": false, "kinetic_energy": "F 74%, Fe 17%"}, {"frequency_cm-1": 244, "symmetry": "B3g", "relative_intensity": null, "raman_active": true, "kinetic_energy": "F 100%"}, {"frequency_cm-1": 253, "symmetry": "B2u (∥ b)", "relative_intensity": 0, "raman_active": false, "kinetic_energy": "Fe 39%, F 37%, Co 24%"}, {"frequency_cm-1": 345, "symmetry": "B1u (∥ c)", "relative_intensity": 2, "raman_active": false, "kinetic_energy": "Fe 49%, Co 49%"}, {"frequency_cm-1": 424, "symmetry": "B2u (∥ b)", "relative_intensity": 60, "raman_active": false, "kinetic_energy": "F 67%, Fe 33%", "motion": "stretches Fe–F"}, {"frequency_cm-1": 441, "symmetry": "Ag", "relative_intensity": null, "raman_active": true, "kinetic_energy": "F 100%", "motion": "stretches Fe–F and Co–F"}, {"frequency_cm-1": 558, "symmetry": "B1u (∥ c)", "relative_intensity": 100, "raman_active": false, "kinetic_energy": "F 82%", "motion": "stretches Co–F and Fe–F"}, {"frequency_cm-1": 586, "symmetry": "Ag", "relative_intensity": null, "raman_active": true, "kinetic_energy": "F 100%", "motion": "stretches Fe–F and Co–F"}, {"frequency_cm-1": 662, "symmetry": "B3u (∥ a)", "relative_intensity": 64, "raman_active": false, "kinetic_energy": "F 82%, Fe 18%", "motion": "stretches Fe–F"}]}, "ground_state": {"method": "r²SCAN+U", "program": "dft", "energy_above_hull_meV_per_atom": 76, "magnetic_order": "antiferromagnetic"}, "notes_on_the_results": {"notes": ["The Born charges, as means over directions and each element's atoms, are 2.38 for Co, 3.66 for Fe and −1.21 for F. A line's dipole needn't follow from the mean Born charges, since their principal values run from −2.51 to −0.59 for F.", "The lowest vibration at Γ, at 12 cm⁻¹, is too near zero to tell whether the crystal would distort.", "The remaining notes are on the crystal's structure and ground state.", "In its magnetic order, a distortion strains the crystal by up to 1.5% and shifts atoms by up to 0.06 Å, which is averaged out in the structure that is given."]}, "run_times": {"this_property": ["r²SCAN+U finite-difference Γ-point phonons with their ground state (14 atoms, 100 k-points, spin-polarised): 6.7 min on 16 vCPUs (Intel Xeon).", "r²SCAN+U single point with Berry-phase polarisation, 15 runs (14 atoms, 144 k-points, spin-polarised): 9 to 74 s each on 16 vCPUs (Intel Xeon), summing to 9.1 min.", "HSE06 single point (14 atoms, 30 k-points, spin-polarised): 2.6 min on 16 vCPUs (Intel Xeon).", "HSE06 DFPT permittivity and Born charges with their ground state (14 atoms, 30 k-points, further k-points of its own for the field's response, spin-polarised): 5.5 min on 16 vCPUs (Intel Xeon).", "Together these used 6.4 vCPU-hours."]}}